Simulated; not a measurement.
{"material": "amorphous Sn₈₀Zr₁₄Ge₆ oxide", "nominal_atomic_percent": {"Ge": 2.0, "O": 66.67, "Sn": 26.67, "Zr": 4.67}, "how_its_cells_were_made": "The learned potential PET-MAD-S 1.6 cooled 6 melts of about 101 atoms (starting temperature 3200 to 3700 K) at 69 to 81 K/ps, with its pressure corrected to DFT's, to 45% of their starting temperature, and then to 300 K in a few ps. VASP, in r²SCAN+rVV10 without spin, then relaxed each glass's atoms and volume at 0 K. Springs kept the hot anions from pairing. So fast a quench leaves more disorder than a real glass has, and the composition may really crystallise or unmix.", "cell": "Number 3 of 6. One cell's values scatter about the glass's.", "atoms_in_the_cell": {"Ge": 2, "O": 66, "Sn": 27, "Zr": 4}, "structure": {"method": "A learned potential's quench, last relaxed in r²SCAN+rVV10 by our DFT code.", "cubic_cell_side_angstrom": 10.896, "positions_angstrom": {"Ge": [[3.08, 10.2, 7.4], [1.6, 8.77, 1.24]], "O": [[6.69, 1.9, 3.86], [8.14, 3.7, 7.13], [5.03, 7.18, 7.55], [0.17, 4.73, 3.74], [0.57, 9.87, 9.3], [10.8, 1.45, 8.8], [0.53, 4.09, 7.91], [3.31, 10.75, 9.03], [2.5, 8.51, 7.57], [6.4, 6.56, 5.15], [9.43, 10.67, 3.06], [4.28, 2.16, 5.74], [5.49, 1.72, 8.18], [4.84, 3.6, 2.84], [1.37, 10.56, 0.92], [6.23, 8.02, 10.64], [10.45, 1.78, 0.91], [2.15, 2.76, 2.59], [5.06, 6.73, 2.61], [9.86, 5.75, 6.34], [8.69, 6.57, 1.16], [1.99, 6.27, 2.08], [8.06, 2.0, 9.16], [2.02, 3.74, 0.15], [9.22, 7.01, 3.75], [8.35, 4.52, 4.62], [8.95, 10.38, 8.39], [8.93, 4.35, 9.7], [2.8, 8.9, 2.52], [10.82, 8.27, 1.29], [2.27, 8.18, 10.67], [6.18, 9.75, 4.49], [6.15, 4.07, 5.71], [7.15, 5.23, 2.59], [1.44, 0.32, 3.76], [10.12, 2.78, 6.08], [3.9, 7.72, 5.16], [3.97, 0.93, 0.88], [2.67, 6.26, 8.69], [8.31, 7.83, 6.12], [3.35, 2.94, 8.8], [0.7, 5.92, 9.98], [8.89, 10.56, 0.31], [10.27, 4.64, 1.28], [9.46, 2.27, 3.63], [6.11, 10.89, 9.93], [10.66, 8.52, 7.24], [1.37, 6.36, 5.8], [7.62, 2.83, 1.24], [4.17, 1.1, 3.41], [3.59, 5.17, 4.26], [3.33, 4.65, 6.77], [7.67, 6.59, 8.32], [5.39, 2.73, 10.87], [1.59, 2.86, 5.21], [6.36, 5.44, 10.85], [9.81, 7.66, 9.52], [9.9, 0.24, 5.85], [7.09, 1.05, 6.27], [4.53, 10.22, 6.39], [6.78, 0.38, 1.79], [1.73, 0.16, 6.69], [6.77, 9.31, 7.67], [5.93, 4.51, 8.57], [0.17, 8.75, 4.17], [7.52, 8.65, 2.01]], "Sn": [[3.23, 7.1, 3.37], [1.28, 4.43, 1.85], [9.56, 8.76, 2.76], [0.1, 1.36, 4.66], [10.85, 10.64, 7.49], [3.19, 6.66, 6.75], [7.09, 0.42, 8.19], [4.8, 3.41, 7.28], [5.89, 6.49, 9.19], [9.75, 5.94, 10.58], [8.64, 8.4, 8.04], [4.3, 1.36, 9.8], [10.42, 7.5, 5.48], [10.69, 0.31, 10.54], [7.09, 3.53, 10.2], [2.03, 4.43, 9.22], [6.71, 6.84, 1.42], [8.78, 1.26, 1.92], [5.66, 5.13, 3.94], [7.01, 9.84, 0.44], [2.52, 0.73, 2.21], [3.33, 3.08, 4.22], [5.47, 0.63, 4.99], [5.67, 2.03, 1.93], [9.67, 3.03, 8.24], [0.5, 4.46, 5.8], [9.19, 5.19, 2.92]], "Zr": [[5.99, 8.46, 5.9], [8.06, 2.62, 5.25], [1.15, 7.81, 9.12], [7.78, 5.58, 6.38]]}}, "density": {"method": "The volume that VASP's r²SCAN+rVV10 gave after the learned potential's quench.", "known_error": "It was 4% from the measured density (root mean square) in 45 oxide glasses and dense films.", "g_per_cm3": 6.12}, "thermal_conductivity": {"method": "Calculated by the harmonic theory of Allen and Feldman, in r²SCAN+rVV10 without spin, by our plane-wave PAW DFT code. That relaxed the cell's atoms again at its volume, to 0.003 eV/Å, and found its force constants by perturbation theory, at 500 eV and Γ. They were interpolated to 4×4×4 wavevectors, with the long-ranged forces of the Born charges. A mode's diffusivity sums its couplings to the others by the heat flux, and we gave that sum's delta function a Gaussian's standard deviation of 1.1 meV, which is four spacings of the lower half of the modes. The modes have Bose–Einstein statistics, and the structure is frozen at every temperature. Anharmonicity, the long free paths of sound waves, any electrons' heat and a film's interfaces are left out.", "known_error": "It usually reads low, and it failed its check on films. For about 55 bulk oxide glasses at room temperature, it gave a median 0.8 of the measured value, and 0.65 to 1.1 for eight in ten. About a quarter of those were measured as diffusivities, which we multiplied by our own heat capacities. For 19 oxide and nitride films the median was 0.8 too, but that range was 0.5 to 1.6, and it predicted the changes between one laboratory's films no better than assuming none. In–Zn and In–Ga–Zn oxides read 0.45 to 0.75, and no oxide of Hf or Zr could be checked. Other temperatures are nearly unchecked, and the cold values can be much lower still, as Si₃N₄'s was at 100 K.", "cautions": ["Some of these results are doubtful; see the notes after them."], "at_300_k_w_per_m_k": 0.793, "along_x_y_and_z_at_300_k_w_per_m_k": [0.722, 0.836, 0.822], "by_temperature_w_per_m_k": {"100 K": 0.43, "150 K": 0.572, "200 K": 0.672, "250 K": 0.743, "300 K": 0.793, "400 K": 0.856, "500 K": 0.891, "600 K": 0.912}, "notes_on_the_results": {"cautions": ["In this cell, some interpolated modes away from Γ are imaginary, and are left out.", "In this cell, halving or doubling the Gaussian changes the value at 100 K by 10%."]}}, "dielectric_response": {"method": "Perturbation theory in r²SCAN+rVV10 by our DFT code, on a shifted 2×2×2 mesh, with the ions' part from the harmonic modes at Γ. One soft mode can dominate that part in a cell.", "known_error": "These weren't themselves checked against measurements. In 356 oxide cells both constants were a median 2% above those of a method in VASP, whose static constant erred by about 25% against measured oxides. That one was 1.6 to 1.8 times too high for five of nine films with much La or Zr, and only 0.4 to 0.6 of the four highest measured constants, those of Nb₂O₅, SrTa₂O₆, LaLuO₃ and a bismuth borate.", "electronic_dielectric_constant": 4.16, "static_dielectric_constant": 14.0, "mean_born_charges_e": {"Ge": 3.61, "O": -2.08, "Sn": 4.1, "Zr": 4.85}}, "run_times": ["r²SCAN+rVV10 relaxation, perturbation theory with a field and Allen–Feldman sums in our DFT code (99 atoms): 636 s on 16 vCPUs (AMD EPYC)."]}